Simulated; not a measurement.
{"formula": "Rb2LiVF6", "space_group": "Fm-3m", "property": "relaxed structure and formation energy", "method": {"name": "r²SCAN+U (U = 1 eV on V)", "program": "dft", "known_error": "On oxides and halides with a U in our tests, it missed measured formation enthalpies by 0.03 eV per atom and volumes by 1% on average. Its competing phases and elements may have used any of our builds. Put on one zero, their energies agreed within 0.13 meV per atom in nine of ten, but about one magnetic run in fifty ended in another state."}, "notes": ["A learned potential took the relaxation's first steps, and DFT finished it. No distortion of lower symmetry was looked for, except any that an order of spins or orbitals brings, so the crystal may be unstable against one.", "The hull is built from a list of measured and predicted phases of these elements, in the same method. Most of those were relaxed by a learned potential and then loosely by DFT, which in a few left the potential's cell as it was.", "The energies of the metals with a U, and of O₂, F₂ and Cl₂, each have a shift that is fitted to measured formation enthalpies.", "In our tests on fluorides of Cr and Co, the method favoured the metal's higher valence by about 0.2 eV per metal atom, which bears on the energy above the hull.", "The formation energy is relative to bcc Rb, bcc Li, V's fitted energy and F₂'s fitted energy.", "Our list of phases has no other structure of this formula, so none was compared.", "In our tests on five chlorides and bromides, the gap in r²SCAN with a U was up to 1.5 eV too narrow. We have tested no fluoride, whose gap may be several eV too narrow.", "r²SCAN+U can choose the wrong magnetic order, or give one to a crystal that really has none."], "caution": "Some of these results are doubtful; see the notes after them.", "structure": {"cell": {"a": 8.202}, "sites": [["Rb", "8c", 0.25, 0.25, 0.25], ["Li", "4a", 0, 0, 0], ["V", "4b", 0.5, 0.5, 0.5], ["F", "24e", 0.2612, 0, 0]], "relaxed_in": "r²SCAN+U (U = 1 eV on V)", "before_relaxation": {"source": "a calculated one from the Materials Project", "space_group": "Fm-3m", "cell": {"a": 8.344}, "sites": [["Rb", "8c", 0.25, 0.25, 0.25], ["Li", "4a", 0, 0, 0], ["V", "4b", 0.5, 0.5, 0.5], ["F", "24e", 0.2631, 0, 0]]}}, "values": {"formation_energy_eV_per_atom": -3.201, "energy_above_hull_meV_per_atom": 0, "band_gap_eV": 1.77, "gap_is_direct": false, "least_direct_gap_eV": 1.86, "density_g_per_cm3": 4.13, "volume_Å3_per_atom": 13.8, "magnetic_order": "ferromagnetic", "kind_of_order_is_decided_in_this_method": false, "net_moment_μB_per_formula_unit": 2.0, "dimensions_of_bonding": 3, "is_polar": false, "nearest_neighbours_Å": {"V–F": 1.96, "Li–F": 2.14, "Rb–F": 2.9}, "neighbours": {"Rb": "12 F at 2.90 Å [RbF₁₂ cuboctahedron]", "Li": "6 F at 2.14 Å [LiF₆ octahedron]", "V": "6 F at 1.96 Å [VF₆ octahedron]", "F": "1 V at 1.96 Å, 1 Li at 2.14 Å and 4 Rb at 2.90 Å"}, "shortest_distances_of_other_pairs_Å": {"Rb–Li": 3.55, "Rb–V": 3.55}, "lowest_mixture_of_other_formulas": [{"formula": "Rb2VF5", "space_group": "P4/mmm", "share_of_atoms": 0.8, "formation_energy_eV_per_atom": -3.19, "structure_is_by_analogy": true}, {"formula": "LiF", "space_group": "Fm-3m", "share_of_atoms": 0.2, "formation_energy_eV_per_atom": -3.182, "structure_is_from": "the Materials Project"}], "energy_above_that_mixture_meV_per_atom": -13}, "notes_on_the_results": {"notes": ["The lowest orders that were compared lie within 1 meV per magnetic atom of each other, so in this method the crystal would order only below about 10 K, if at all, unless other pairs of spins couple more strongly.", "Through its 6 F, Li shares corners with 6 V. Through its 6 F, V shares corners with 6 Li. That count leaves out Rb.", "The magnetic order is undecided, since the lowest states are too close to rank with confidence.", "The gap depends on the order: in r²SCAN+U and on the same k-points, another state, with opposed spins and no net moment, has a gap that is 0.08 eV wider.", "Occupations of the d shells' natural orbitals, out of 1 for each spin, with U = 1 eV on V: V, majority 0.99 × 2, 0.20 × 2, 0.12 and minority 0.18 × 2, 0.09, 0.08 × 2.", "The electrons with a U may settle in several states, and this is the lowest that a search found in this cell. The orbitals with a U have less symmetry than the starting structure, and the atoms were free to follow.", "The band gap is indirect, from X to Γ. Both edges of the gap belong to the majority spin. The least direct gap within one spin lies at X."]}, "run_times": {"relaxation_and_ground_state": ["r²SCAN+U single point, 3 runs (10 atoms, 4×4×4 k-mesh): from 7 s (light settings) to 23 s (spin-polarised) on 4 vCPUs (Intel Xeon), summing to 44 s.", "r²SCAN+U search for the lowest filling of the orbitals, 3 runs (10 atoms, 16 k-points, spin-polarised, light settings): 7 s to 2.3 min each on 4 vCPUs (Intel Xeon), summing to 3.1 min.", "r²SCAN+U single point, 11 runs (spin-polarised): from 12 s (10 atoms, 4×4×4 k-mesh, light settings) to 30 s (20 atoms, 32 k-points, light settings) on 4 vCPUs (Intel Xeon), summing to 3.4 min.", "r²SCAN+U relaxation, 3 runs (10 atoms, 4×4×4 k-mesh, spin-polarised): from 19 s to 50 s (both of those: 6 steps) on 4 vCPUs (Intel Xeon), summing to 97 s.", "r²SCAN+U relaxation, 3 runs (spin-polarised, 2 steps): from 16 s (10 atoms, 7×7×7 k-mesh) to 25 s (20 atoms, 200 k-points) on 16 vCPUs (Intel Xeon), summing to 57 s.", "r²SCAN+U single point with band energies (10 atoms, 400 k-points, bands at 60 k-points, spin-polarised): 9 s on 16 vCPUs (Intel Xeon).", "r²SCAN+U single point with band energies, 2 runs (10 atoms, 400 k-points, spin-polarised): 23 s (bands at 20 k-points) and 39 s (bands at 11 k-points) on 4 vCPUs (Intel Xeon).", "Together these used 57 vCPU-minutes."]}}